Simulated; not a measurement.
{"formula": "FeSbTe", "space_group": "P2/m", "property": "relaxed structure and formation energy", "method": {"name": "r²SCAN", "program": "dft", "known_error": "On magnetic metals in our tests, it missed measured formation enthalpies by 0.08 eV per atom and volumes by 2% on average. Its competing phases and elements may have used any of our builds. Put on one zero, their energies agreed within 0.13 meV per atom in nine of ten, but about one magnetic run in fifty ended in another state."}, "notes": ["A learned potential took the relaxation's first steps, and DFT finished it. No distortion of lower symmetry was looked for, except any that an order of spins or orbitals brings, so the crystal may be unstable against one.", "The values with spin–orbit coupling rest on a further run, with no atom moved and the spins started along c. All the others leave it out.", "The hull is built from a list of measured and predicted phases of these elements, in the same method. Most of those were relaxed by a learned potential and then loosely by DFT, which in a few left the potential's cell as it was.", "In our tests the cohesive energies of 22 transition metals missed by 0.4 eV per atom on average, and a compound carries its elements' errors in proportion.", "The states at the Fermi level are averaged over about 0.1 eV.", "A label such as Fe1 counts that element's sites, in the structure's order.", "The relaxed crystal is itself among the listed phases, one from the Materials Project.", "r²SCAN can give a metal moments that are too large, or that the real one lacks, and can choose the wrong order."], "structure": {"cell": {"a": 5.499, "b": 3.73, "c": 6.461, "beta": 90.91}, "sites": [["Fe", "1a", 0, 0, 0], ["Fe", "1h", 0.5, 0.5, 0.5], ["Sb", "2m", 0.2042, 0, 0.6392], ["Te", "2n", 0.2904, 0.5, 0.1475]], "relaxed_in": "r²SCAN", "before_relaxation": {"source": "a calculated one from the Materials Project", "space_group": "P2/m", "cell": {"a": 5.487, "b": 3.622, "c": 6.396, "beta": 91.2}, "sites": [["Fe", "1a", 0, 0, 0], ["Fe", "1h", 0.5, 0.5, 0.5], ["Sb", "2m", 0.2041, 0, 0.6405], ["Te", "2n", 0.2896, 0.5, 0.1456]]}}, "values": {"formation_energy_eV_per_atom": 0.017, "energy_above_hull_meV_per_atom": 106, "cohesive_energy_eV_per_atom": 3.14, "band_gap_eV": 0.0, "states_at_fermi_level_per_eV_per_atom": 0.33, "unenhanced_sommerfeld_coefficient_mJ_per_K2_per_mol_of_atoms": 0.79, "density_g_per_cm3": 7.65, "volume_Å3_per_atom": 22.08, "magnetic_order": "ferrimagnetic", "kind_of_order_is_decided_in_this_method": true, "net_moment_μB_per_formula_unit": 0.19, "formation_energy_with_spin_orbit_eV_per_atom": 0.021, "band_gap_with_spin_orbit_eV": 0.0, "states_at_fermi_level_with_spin_orbit_per_eV_per_atom": 0.34, "dimensions_of_bonding": 3, "is_polar": false, "nearest_neighbours_Å": {"Fe–Te": 2.54, "Fe–Sb": 2.6}, "neighbours": {"Fe1": "2 Sb at 2.60 Å and 4 Te at 2.62 Å", "Fe2": "2 Te at 2.54 Å and 4 Sb at 2.64 Å", "Sb": "3 Fe (1 at 2.60 and 2 at 2.64 Å) and 1 Sb at 2.85 Å", "Te": "3 Fe (1 at 2.54 and 2 at 2.62 Å) and 1 Te at 3.01 Å"}, "shortest_distances_of_other_pairs_Å": {"Fe–Fe": 3.73}, "lowest_mixture_of_other_formulas": [{"formula": "FeTe", "space_group": "Cmme", "share_of_atoms": 0.667, "formation_energy_eV_per_atom": -0.134, "structure_is_from": "the Materials Project"}, {"formula": "Sb", "share_of_atoms": 0.333}], "energy_above_that_mixture_meV_per_atom": 106}, "measured": ["Measured on FeSbTe (arsenopyrite type, P21/c): density 7.97 g/cm³ (298 K, X-ray density)."], "notes_on_the_results": {"notes": ["Through its 4 Te, Fe1 shares edges with 2 Fe, and corners with 4 Fe (Fe–Te–Fe 126°). Through its 2 Te, Fe2 shares corners with 4 Fe (Fe–Te–Fe 126°). That count leaves out Sb.", "The formation energy is relative to ferromagnetic bcc Fe, rhombohedral Sb and trigonal Te.", "Another structure of this formula, one from the Materials Project in space group P2_1/c, lies 23 meV per atom below the crystal. That structure has a formation energy of −0.006 eV per atom and 21.1 Å³ per atom, and is listed with 12 atoms in its primitive cell. On its own mesh of k-points, that structure's gap is zero in r²SCAN (a full calculation may find another magnetic order, and a gap that differs by about 1 eV). The Materials Project or the COD lists a sample in that space group."]}, "run_times": {"relaxation_and_ground_state": ["The learned potential PET-OMat, first guess at the structure, which DFT may not use (6 atoms): 8 s on 4 vCPUs (AMD EPYC).", "r²SCAN single point, 16 runs (6 atoms): from 16 s (72 k-points, spin-polarised) to 45 s (384 k-points, spin-polarised, light settings) on 4 vCPUs (Intel Xeon), summing to 8.0 min.", "r²SCAN single point, 23 runs (spin-polarised): from 12 s (12 atoms, 150 k-points, light settings) to 62 s (24 atoms, 96 k-points, light settings) on 16 vCPUs, summing to 12 min.", "r²SCAN relaxation (6 atoms, 320 k-points, spin-polarised, 7 steps): 2.6 min on 16 vCPUs (Intel Xeon).", "r²SCAN relaxation, 7 runs (spin-polarised): from 13 s (6 atoms, 280 k-points, 2 steps) to 58 s (6 atoms, 280 k-points, 10 steps) on 16 vCPUs, summing to 3.9 min.", "r²SCAN single point with band energies (6 atoms, 672 k-points, bands at 427 k-points, spin-polarised): 35 s on 16 vCPUs (Intel Xeon).", "r²SCAN single point with density of states (6 atoms, 144 k-points, 1,152-point k-mesh for the density of states, spin-polarised): 18 s on 16 vCPUs (Intel Xeon).", "r²SCAN+SOC single point with density of states (6 atoms, 144 k-points, 1,152-point k-mesh for the density of states): 61 s on 16 vCPUs (Intel Xeon).", "Together these used 5.9 vCPU-hours."]}}